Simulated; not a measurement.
{"formula": "Ba2MgAl2Sb4", "space_group": "C2/m", "property": "refractive index and optical absorption", "method": {"name": "r²SCAN+rVV10 by independent particles, moved to HSE06's gap, without excitons, local fields, phonons or spin–orbit coupling", "program": "dft", "known_error": "In our tests on 54 crystals with direct gaps over 1.2 eV, it missed the refractive index measured below the gap by 3% on average, while Abbe numbers were about a quarter too high, and absorption near the edge was often only half the measured."}, "notes": ["If p, d or f levels of Sb form a band edge, spin–orbit coupling mixes them, which can brighten a weak or forbidden transition, though not one that parity forbids, and can shrink the spread between polarisations.", "Coordinates of k are in the reciprocal axes of the conventional cell."], "caution": "Some of these results are doubtful; see the notes after them.", "structure": {"cell": {"a": 16.756, "b": 4.332, "c": 8.068, "beta": 109.15}, "sites": [["Ba", "4i", 0.1226, 0, 0.5491], ["Mg", "2a", 0, 0, 0], ["Al", "4i", 0.3309, 0, 0.0207], ["Sb", "4i", 0.2111, 0, 0.1952], ["Sb", "4i", 0.4854, 0, 0.2397]], "relaxed_in": "r²SCAN+rVV10", "starting_structure": "a calculated one from the Alexandria database"}, "values": {"refractive_index_at_long_wavelengths": 3.53, "electronic_permittivity": 12.5, "refractive_index_at_589_nm": 3.97, "refractive_index_at_589_nm_by_polarisation": {"at 42° from c": 3.89, "along b": 3.84, "at 22° from a": 4.18}, "birefringence_at_long_wavelengths": 0.144, "birefringence_at_589_nm": 0.34, "abbe_number": null, "onset_of_direct_absorption_at_1_per_μm_eV": 0.97, "onset_above_band_gap_eV": 0.72, "onset_of_direct_absorption_at_10_per_μm_eV": 1.68, "direct_absorption_at_589_nm_per_μm": 20, "efficiency_of_an_ideal_solar_cell_0.5_μm_thick_by_direct_absorption_percent": 2.1}, "ground_state": {"method": "r²SCAN+rVV10", "program": "dft", "energy_above_hull_meV_per_atom": 61, "magnetic_order": "none"}, "notes_on_the_results": {"notes": ["Every transition is moved up by 0.19 eV, which makes the least direct gap 0.63 eV, as in HSE06. The band gap in HSE06 is 0.26 eV, and without phonons nothing is absorbed between the two.", "The transition across r²SCAN+rVV10's least direct gap, at a point near k = (0.67, 0, −0.02), is forbidden or nearly so: its Kane energy 2|p|²/m is under 0.01 eV. The first transition at that point whose mean Kane energy is 1 eV or more lies 1.66 eV higher.", "Direct absorption that is under 1 per μm, but can still matter in a thick piece, begins at the least direct gap of 0.63 eV.", "Some polarisation reaches 1 per μm at 0.81 eV, and at 1.18 eV all of them do, a spread of 0.37 eV. The first polarisation lies along b and the last at 40° from c, 90° apart.", "Up to 8 eV, the mean ε₂, smoothed by 0.1 eV, has a peak of 19 at 4.1 eV.", "Light of 589 nm lies above the direct gap, so the index there is the real part of a complex one, which we haven't tested and which can change fast with the wavelength. The mean index rises by 0.2042 from 656 to 486 nm, for an Abbe number of 14.5, which doesn't count, since the crystal absorbs at or near those wavelengths.", "Sunlight (AM1.5G) offers 69.0 mA/cm² above the band gap of 0.26 eV, of which a film 500 nm thick on a mirror, with no reflection at its front, absorbs 50.1 by direct transitions. With only the radiative loss of a perfect absorber with that gap, a film's efficiency would be 2.1%. With so indirect a gap a real film also absorbs with a phonon's help, as silicon does, and could be far more efficient.", "Spin–orbit coupling, which is left out, narrows the least direct gap by 0.08 eV, and may move the onsets by as much. A solar cell's efficiency could be far from this one.", "The onsets share the error of HSE06's gap. In our tests on 27 semiconductors to which it gave under 1 eV, HSE06 missed the measured gap by 0.2 eV on average.", "The remaining notes are on the crystal's structure and ground state.", "In r²SCAN+rVV10, a gap as narrow as this crystal's is often half the real one, or less."]}, "run_times": {"this_property": ["HSE06 single point with band energies, 4 runs (9 atoms, 80 k-points): from 26 s (bands at 9 k-points) to 35 s (bands at 10 k-points) on 16 vCPUs (AMD EPYC), summing to 1.9 min.", "r²SCAN+rVV10 single point with independent-particle optics (9 atoms, 135 k-points, 107 bands, k·p interpolation between the k-points): 80 s on 4 vCPUs (AMD EPYC).", "r²SCAN+rVV10 single point with independent-particle optics (9 atoms, 135 k-points, 1 k-point for the optics, 23 empty bands): 39 s on 4 vCPUs (AMD EPYC).", "Together these used 39 vCPU-minutes."]}}